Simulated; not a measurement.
{"formula": "Y2Ni6B", "space_group": "R-3m", "property": "electric field gradients and quadrupole couplings", "method": {"name": "r²SCAN", "program": "our DFT code", "known_error": "In our tests on 74 crystals, 83 quadrupole couplings of various elements lay typically 10% from the measured ones, and within 25% four times in five, though small ones can be far off."}, "notes": ["The gradients are for atoms at rest. Vzz is the tensor's principal value of largest size. A coupling is the size of eQVzz/h, for the isotope's tabulated quadrupole moment Q (Stone, IAEA, INDC(NDS)-0833, 2021).", "The gradient at Ni is less sure than the known error says. In our repeats of gradients over 0.3 × 10²¹ V/m² that passed our other checks, our DFT code's and VASP's sizes differed by over a quarter at 17 of 48 sites of Ni and 12 of 44 of Ir, against 4% of all others."], "caution": "Some of these results are doubtful; see the notes after them.", "structure": {"cell": {"a": 5.391, "c": 13.979}, "sites": [["Y", "6c", 0, 0, 0.2567], ["Ni", "18h", 0.1635, 0.8365, 0.5753], ["B", "3a", 0, 0, 0]], "relaxed_in": "r²SCAN", "starting_structure": "a calculated one from the Alexandria database"}, "values": {"sites": {"Y": {"Vzz_1e21_V_per_m2": -1.89, "asymmetry": 0.0}, "Ni": {"Vzz_1e21_V_per_m2": 2.08, "asymmetry": 0.85, "isotope": "61Ni", "quadrupole_coupling_size_MHz": 8.16, "highest_NQR_line_MHz": 4.54}, "B": {"Vzz_1e21_V_per_m2": -0.3, "asymmetry": 0.0, "Vzz_axis": "along c", "isotope": "11B", "quadrupole_coupling_size_MHz": 0.292, "highest_NQR_line_MHz": 0.146}}}, "ground_state": {"method": "r²SCAN", "program": "our DFT code", "energy_above_hull_meV_per_atom": 79, "magnetic_order": "none"}, "notes_on_the_results": {"notes": ["By Löwdin's projections, B's p orbital along the axis of Vzz holds 1.03 electrons, and the two across it 0.97 each on average. These counts move charge from anions to cations, so they compare only between sites with like neighbours, and to about 0.03 electron. In our tests an imbalance of under 0.2 electron followed the gradient poorly.", "At Y and Ni, a coarser mesh of k-points may change the gradient by up to a quarter, or by 0.04 × 10²¹ V/m² where it is small.", "Where the asymmetry is near 1, Vzz's sign and axis say little."]}, "run_times": {"this_property": ["Our DFT code, r²SCAN single point with electric field gradients, 2 runs (9 atoms): 11 s (12×12×12 k-mesh) and 24 s (15×15×15 k-mesh) on 16 vCPUs (Intel Xeon).", "Our DFT code, r²SCAN single point (9 atoms, 9×9×9 k-mesh): 24 s on 4 vCPUs (Intel Xeon).", "Together these used 11 vCPU-minutes."]}}